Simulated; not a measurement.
{"formula": "MnCo3As4", "space_group": "P2/m", "property": "magnetic moments under pressure", "method": {"name": "r²SCAN, from cells of slightly less and more volume with the shape and atoms relaxed, at 0 K", "program": "dft", "known_error": "In our tests of r²SCAN on three strongly magnetic metals, the net moment's fall with pressure was within 12% of the measured one in two of them, but three times too small in YFe₂, and in 29 crystals whose d ln m/d ln V was 1 or more, another meta-GGA found no magnetic order in half, and typically differed by a factor of two in the rest."}, "notes": ["The remaining notes are on the crystal's structure and ground state.", "r²SCAN puts the magnetic metals Cr, Fe and Co too low in energy beside many of their compounds, so one that has been made can seem unstable, most of all where that element is among its competing phases.", "r²SCAN can give a metal moments that are too large, or that the real one lacks, and can choose the wrong order."], "caution": "The crystal's structure or ground state is in some doubt; see the notes after the results.", "values": {"log_moment_slope_with_log_volume": 2.05, "hydrostatic_bulk_modulus_GPa": 109}, "structure": {"cell": {"a": 5.144, "b": 3.639, "c": 6.24, "beta": 90.21}, "sites": [["Mn", "1a", 0, 0, 0], ["Co", "1d", 0.5, 0, 0], ["Co", "1f", 0, 0.5, 0.5], ["Co", "1h", 0.5, 0.5, 0.5], ["As", "2m", 0.2652, 0, 0.6546], ["As", "2n", 0.2784, 0.5, 0.1724]], "relaxed_in": "r²SCAN", "starting_structure": "a calculated one from the Open Quantum Materials Database"}, "ground_state": {"method": "r²SCAN", "program": "dft", "energy_above_hull_meV_per_atom": 62, "magnetic_order": "ferromagnetic"}, "notes_on_the_results": {"notes": ["With 2% less and more volume (steps of 0.02 in ln V), and the shape and atoms relaxed, in the same magnetic order, the pressure changes by +2.38 and −1.99 GPa, which is a bulk modulus of 109 GPa. Each 1% of volume changes a by 0.27%, b by 0.31% and c by 0.42%, and the angles too.", "The integral of the spin density's size, which is 0.87 μB per atom, changes by −3.72% when squeezed and by +4.47% when stretched, so d ln m/d ln V is 2.05. The net moment changes by −0.167 and +0.213 μB per formula unit.", "The remaining notes are on the crystal's structure and ground state.", "The crystal's relaxation moved far from the starting structure.", "The crystal's relaxation began in space group Pm with 8 atoms in the primitive cell, and ended within 0.03 Å of the higher symmetry of space group P2/m."]}, "run_times": {"this_property": ["r²SCAN relaxation in a fixed cell, 7 runs (8 atoms, 720 k-points, spin-polarised): from 27 s (1 step) to 97 s (4 steps) on 16 vCPUs, summing to 6.7 min."]}}